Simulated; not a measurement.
{"material": "amorphous SiO₂/largely crystalline HfO₂ with an oxide layer of 75% B and 25% Ga", "family": "dipole layers between amorphous silica and largely crystalline hafnia", "design": {"dopant": "B", "codopant": "Ga", "share": 25}, "added_cations_1e14_per_cm2": {"B": 5.44, "Ga": 1.81}, "method": "Learned potentials made this structure. NEP89 quenched the two films, and PET-MAD relaxed them, and then, with every mass set to 25 u, melted the middle of the stack at 5000 K, held it at 3200 K for 4.5 ps, cooled it to 1400 K in 9 ps and then to 100 K, and relaxed it. r²SCAN at 500 eV (PAW, Γ point, dipole correction) then relaxed it for up to 12 steps, towards 0.12 eV/Å. Atoms tagged 0 stayed where the potentials put them, and those tagged 2 moved as one body. The undoped stacks' and crystalline oxides' values were calculated beforehand in the DFT code, with the same PAW files. A threshold shift is the vacuum step of a blank, which is the same stack with a layer of HfO₂, less this stack's.", "check_against_measurements": "This method missed its check: for six elements, differences between mean shifts were 0.32 V off, where 0.25 was allowed and predicting no change gives 0.44. That supports a large change's direction, and not its size. The other quantities are unchecked. No measured shift was compared for B. No measured shift was compared for Ga.", "limits": "There is no silicon channel, gate metal or fixed charge, and the layer was put at the interface by hand. The potentials have no explicit long-range electrostatics. PET-MAD's energies favour large dipoles more than r²SCAN's do, so it probably exaggerates differences between layers. The slab's free faces can set its gap. The melt's height is fixed by an assumed volume for each oxide, which the added thickness mostly repeats.", "note": "This is one small glass. Its step scatters from glass to glass by 0.6 to 1.2 V, depending on the layer, so only the mean of many is a prediction. A state's shares are as the DFT code divides it among the atoms, and another division would give other shares.", "zero_of_the_shifts": "The blank only adds HfO₂ to HfO₂, which should shift nothing, yet its vacuum step lies 0.26 ± 0.05 V from that of the stack with no layer, for an unknown cause. So the zero of these shifts is unsure by about that much, and those from the blank were mostly more negative than the measured ones.", "threshold_shift_of_all_cells_V": {"mean": 0.026, "standard_error": 0.08, "cells": 128, "mean_from_the_stack_with_no_layer": 0.29}, "r2SCAN": {"vacuum_step_hafnia_less_silica_eV": -0.762, "slab_gap_eV": 4.007, "highest_filled_state_shares": {"Si": 0.0, "O": 0.93, "Hf": 0.05, "B": 0.01, "Ga": 0.01}, "lowest_empty_state_shares": {"Si": 0.0, "O": 0.39, "Hf": 0.59, "B": 0.01, "Ga": 0.0}, "threshold_shift_V": -0.865, "largest_force_left_eV_per_angstrom": 0.106, "dopants": {"B": {"effective_coordination_number": 2.9, "oxygen_bond_angstrom": 1.366, "share_of_its_oxygens_on_Si": 0.19, "share_of_its_oxygens_on_Hf": 0.62}, "Ga": {"effective_coordination_number": 3.84, "oxygen_bond_angstrom": 1.842, "share_of_its_oxygens_on_Si": 0.25, "share_of_its_oxygens_on_Hf": 0.62}}, "Si_O_Si_bridges": 45, "oxygens_on_one_Si": 6, "O_O_bonds": 0}, "structure_from_the_learned_potentials": {"cell_angstrom": [10.5, 10.5, 29.0], "elements": "Si Si O O Si O O Si O Si Si Si O O O O Si Si O O O O Si O O O O O Si O Si O O O O O Si O Si O Si O O O O O O O O O Si O Si Si Si Si O Si O O O O O Si Si O O O O O O Si O O O O O O Hf O O O O O Hf O O Hf O Hf O O Hf O O O Hf Hf O Hf Hf O O Hf O O O O Hf Hf O Hf Hf Hf O O O O Hf O O O O O O O Hf O Hf Hf O O Hf O O O O Hf Hf Hf O Hf O O B O Ga O B O O Ga O O B B O O B O O O O B", "tags": "10011110111001011101001010100101101010011100011111101000111000010011101011221221211222222111112112122221121222212121111222111111212221212121112211111111111111111111", "positions_angstrom": [[7.223, 4.132, 12.24], [10.06, 7.42, 6.477], [2.42, 7.739, 7.616], [3.367, 8.132, 9.965], [0.018, 1.08, 13.069], [0.634, 3.402, 9.68], [6.356, 5.9, 9.932], [6.4, 3.985, 7.024], [5.543, 9.355, 10.26], [2.835, 1.709, 11.998], [5.324, 10.435, 14.965], [7.18, 6.887, 6.171], [9.618, 8.591, 7.529], [4.422, 1.779, 12.247], [2.889, 2.609, 8.54], [0.641, 9.426, 10.085], [0.728, 3.513, 11.295], [7.622, 4.924, 9.646], [6.654, 5.325, 6.081], [0.285, 5.004, 11.718], [2.307, 5.9, 5.82], [6.117, 7.909, 5.441], [5.162, 5.516, 10.962], [0.992, 3.598, 7.014], [4.181, 4.499, 10.143], [8.722, 7.001, 5.612], [9.777, 7.557, 11.624], [6.251, 1.048, 8.588], [8.091, 9.01, 7.894], [5.726, 4.75, 12.267], [3.432, 8.661, 8.466], [2.279, 0.817, 10.773], [1.866, 1.097, 13.401], [0.709, 1.144, 8.461], [7.569, 3.69, 10.709], [4.889, 4.062, 7.593], [9.481, 5.962, 11.504], [2.571, 5.163, 8.294], [4.986, 8.916, 6.066], [1.621, 8.292, 12.336], [1.565, 0.104, 9.442], [10.244, 10.143, 12.409], [0.806, 8.001, 5.573], [0.138, 6.085, 7.238], [6.625, 2.439, 6.443], [6.132, 0.376, 13.642], [6.746, 0.948, 11.141], [0.066, 7.84, 15.084], [10.369, 2.301, 12.01], [8.966, 5.758, 9.96], [4.49, 8.448, 11.082], [2.778, 10.134, 8.459], [0.325, 8.827, 11.6], [1.266, 2.675, 8.349], [3.678, 4.028, 8.66], [6.469, 0.862, 6.963], [4.725, 6.931, 11.601], [6.049, 1.479, 12.499], [6.974, 2.731, 13.031], [7.447, 4.266, 8.223], [7.717, 10.283, 6.907], [4.834, 8.659, 7.672], [3.55, 8.438, 5.379], [6.594, 0.015, 9.839], [1.484, 5.181, 7.069], [7.299, 7.582, 7.657], [2.246, 3.206, 11.837], [7.891, 9.628, 9.385], [5.905, 0.805, 16.171], [5.354, 0.035, 6.038], [4.149, 9.293, 12.4], [2.321, 7.546, 6.001], [2.44, 7.963, 15.044], [7.846, 0.857, 19.918], [3.664, 4.356, 23.57], [6.109, 7.851, 23.618], [2.598, 0.805, 19.875], [6.429, 6.099, 21.806], [7.546, 0.851, 22.086], [0.344, 2.659, 17.332], [3.708, 6.096, 21.609], [5.391, 9.527, 18.111], [10.478, 8.082, 19.767], [8.962, 9.598, 21.609], [7.546, 4.35, 22.092], [8.916, 7.851, 23.566], [3.662, 0.852, 23.561], [2.297, 7.848, 22.087], [6.104, 0.846, 23.61], [1.365, 0.593, 17.932], [5.088, 7.842, 19.96], [10.355, 9.749, 17.529], [9.302, 9.762, 19.512], [8.05, 4.1, 15.638], [8.91, 0.853, 23.562], [7.684, 8.378, 15.514], [9.356, 2.68, 15.805], [10.21, 6.098, 23.195], [8.119, 6.6, 17.64], [2.297, 4.35, 22.092], [4.962, 9.596, 23.189], [6.428, 2.601, 21.803], [1.182, 9.599, 21.807], [6.862, 5.291, 16.642], [5.589, 6.186, 18.068], [6.108, 4.346, 23.621], [7.915, 9.469, 18.022], [8.956, 2.604, 21.609], [4.959, 6.097, 23.197], [2.294, 0.851, 22.09], [3.707, 2.607, 21.611], [9.447, 6.357, 19.372], [7.549, 7.848, 22.091], [3.948, 6.058, 19.463], [1.178, 6.098, 21.8], [2.632, 4.38, 19.99], [2.626, 7.89, 20.043], [7.905, 7.777, 19.992], [9.204, 2.64, 19.381], [8.914, 4.356, 23.567], [3.71, 9.596, 21.605], [1.177, 2.599, 21.8], [2.457, 9.422, 18.045], [2.84, 6.471, 17.962], [0.194, 3.821, 14.884], [7.484, 4.004, 19.812], [3.657, 2.658, 19.558], [0.066, 6.894, 17.654], [10.209, 9.598, 23.196], [9.382, 8.211, 16.572], [0.859, 7.846, 23.617], [0.853, 0.851, 23.619], [4.959, 2.599, 23.196], [5.119, 1.287, 19.199], [0.857, 4.347, 23.617], [6.318, 3.629, 17.749], [3.666, 7.85, 23.56], [3.895, 9.55, 19.511], [10.208, 2.599, 23.194], [6.494, 7.905, 18.562], [5.1, 4.171, 19.684], [6.643, 0.759, 18.022], [6.433, 9.597, 21.798], [8.956, 6.101, 21.609], [2.432, 0.71, 14.784], [5.388, 8.811, 15.052], [2.952, 8.602, 13.508], [9.658, 1.285, 14.385], [6.433, 7.909, 15.245], [1.661, 0.787, 15.83], [1.974, 4.208, 16.363], [1.585, 7.708, 18.441], [8.332, 5.32, 12.533], [1.376, 5.874, 14.798], [1.142, 4.659, 15.335], [6.312, 3.935, 19.078], [8.403, 1.955, 17.591], [10.46, 0.968, 19.456], [1.627, 3.188, 17.155], [10.005, 4.455, 19.374], [3.703, 0.231, 14.678], [6.166, 6.57, 15.299], [2.582, 2.432, 17.814], [1.281, 7.217, 14.989]]}, "structure_after_r2SCAN": {"cell_angstrom": [10.5, 10.5, 29.0], "elements": "Si Si O O Si O O Si O Si Si Si O O O O Si Si O O O O Si O O O O O Si O Si O O O O O Si O Si O Si O O O O O O O O O Si O Si Si Si Si O Si O O O O O Si Si O O O O O O Si O O O O O O Hf O O O O O Hf O O Hf O Hf O O Hf O O O Hf Hf O Hf Hf O O Hf O O O O Hf Hf O Hf Hf Hf O O O O Hf O O O O O O O Hf O Hf Hf O O Hf O O O O Hf Hf Hf O Hf O O B O Ga O B O O Ga O O B B O O B O O O O B", "tags": "10011110111001011101001010100101101010011100011111101000111000010011101011221221211222222111112112122221121222212121111222111111212221212121112211111111111111111111", "positions_angstrom": [[7.234, 4.12, 12.246], [10.06, 7.42, 6.477], [2.42, 7.739, 7.616], [3.391, 8.11, 9.952], [0.047, 1.05, 13.047], [0.646, 3.404, 9.68], [6.376, 5.89, 9.933], [6.4, 3.985, 7.024], [5.554, 9.362, 10.235], [2.854, 1.701, 11.981], [5.326, 10.396, 14.897], [7.18, 6.887, 6.171], [9.618, 8.591, 7.529], [4.442, 1.773, 12.223], [2.889, 2.609, 8.54], [0.66, 9.41, 10.079], [0.748, 3.495, 11.295], [7.638, 4.91, 9.651], [6.654, 5.325, 6.081], [0.302, 4.979, 11.726], [2.307, 5.9, 5.82], [6.117, 7.909, 5.441], [5.177, 5.514, 10.958], [0.992, 3.598, 7.014], [4.188, 4.506, 10.136], [8.722, 7.001, 5.612], [9.809, 7.531, 11.622], [6.251, 1.048, 8.588], [8.091, 9.01, 7.894], [5.737, 4.74, 12.258], [3.432, 8.661, 8.466], [2.296, 0.817, 10.753], [1.88, 1.089, 13.368], [0.709, 1.144, 8.461], [7.574, 3.68, 10.712], [4.889, 4.062, 7.593], [9.505, 5.939, 11.507], [2.571, 5.163, 8.294], [4.986, 8.916, 6.066], [1.676, 8.25, 12.303], [1.565, 0.103, 9.44], [10.296, 10.102, 12.409], [0.806, 8.001, 5.573], [0.138, 6.085, 7.238], [6.625, 2.439, 6.443], [6.154, 0.335, 13.585], [6.773, 0.96, 11.121], [0.069, 7.913, 15.01], [10.397, 2.266, 11.983], [8.99, 5.73, 9.962], [4.513, 8.447, 11.062], [2.778, 10.134, 8.459], [0.368, 8.792, 11.595], [1.266, 2.675, 8.349], [3.678, 4.028, 8.66], [6.469, 0.862, 6.963], [4.761, 6.938, 11.596], [6.065, 1.47, 12.478], [6.984, 2.716, 13.032], [7.447, 4.266, 8.223], [7.717, 10.283, 6.907], [4.834, 8.659, 7.672], [3.55, 8.438, 5.379], [6.611, 0.018, 9.833], [1.484, 5.181, 7.069], [7.299, 7.582, 7.657], [2.269, 3.199, 11.825], [7.906, 9.629, 9.382], [5.912, 0.754, 16.102], [5.354, 0.035, 6.038], [4.151, 9.305, 12.36], [2.321, 7.546, 6.001], [2.451, 7.925, 15.0], [7.825, 0.798, 19.828], [3.645, 4.312, 23.483], [6.091, 7.806, 23.53], [2.588, 0.764, 19.776], [6.41, 6.055, 21.718], [7.527, 0.807, 21.998], [0.292, 2.631, 17.26], [3.69, 6.051, 21.522], [5.357, 9.511, 18.061], [10.435, 8.016, 19.687], [8.944, 9.554, 21.521], [7.528, 4.306, 22.004], [8.898, 7.807, 23.479], [3.644, 0.807, 23.473], [2.279, 7.804, 22.0], [6.086, 0.802, 23.523], [1.334, 0.562, 17.876], [5.047, 7.793, 19.863], [10.315, 9.731, 17.462], [9.272, 9.713, 19.427], [7.983, 4.062, 15.555], [8.892, 0.809, 23.475], [7.634, 8.339, 15.401], [9.301, 2.655, 15.739], [10.192, 6.054, 23.107], [8.04, 6.532, 17.532], [2.279, 4.306, 22.004], [4.944, 9.552, 23.102], [6.409, 2.557, 21.716], [1.164, 9.555, 21.72], [6.772, 5.248, 16.539], [5.502, 6.151, 17.956], [6.09, 4.302, 23.534], [7.887, 9.407, 17.926], [8.938, 2.56, 21.522], [4.941, 6.053, 23.11], [2.276, 0.806, 22.002], [3.689, 2.562, 21.524], [9.367, 6.308, 19.276], [7.53, 7.804, 22.004], [3.887, 6.012, 19.366], [1.16, 6.054, 21.713], [2.602, 4.334, 19.899], [2.592, 7.845, 19.955], [7.853, 7.722, 19.894], [9.191, 2.605, 19.309], [8.896, 4.312, 23.48], [3.692, 9.552, 21.518], [1.159, 2.555, 21.713], [2.399, 9.374, 17.972], [2.738, 6.419, 17.894], [0.128, 3.821, 14.834], [7.461, 3.967, 19.732], [3.64, 2.627, 19.475], [-0.028, 6.89, 17.546], [10.191, 9.554, 23.109], [9.33, 8.205, 16.475], [0.841, 7.802, 23.53], [0.835, 0.806, 23.531], [4.941, 2.555, 23.109], [5.126, 1.31, 19.11], [0.839, 4.302, 23.53], [6.281, 3.595, 17.681], [3.648, 7.805, 23.472], [3.845, 9.489, 19.432], [10.19, 2.555, 23.107], [6.435, 7.857, 18.463], [5.078, 4.154, 19.618], [6.63, 0.728, 17.963], [6.415, 9.553, 21.71], [8.938, 6.057, 21.521], [2.447, 0.691, 14.746], [5.341, 8.769, 14.948], [3.007, 8.554, 13.482], [9.664, 1.251, 14.347], [6.389, 7.86, 15.132], [1.668, 0.761, 15.782], [1.89, 4.223, 16.329], [1.506, 7.673, 18.367], [8.348, 5.304, 12.53], [1.28, 5.886, 14.752], [1.065, 4.67, 15.297], [6.281, 3.905, 19.008], [8.374, 1.927, 17.52], [10.431, 0.923, 19.4], [1.569, 3.175, 17.1], [9.973, 4.423, 19.281], [3.71, 0.206, 14.622], [6.111, 6.526, 15.17], [2.533, 2.423, 17.742], [1.256, 7.234, 14.932]]}, "run_times": ["melt and quench of 2 cells with the learned potential PET-MAD, 64 runs (164 atoms): 2,203 to 5,410 s each on 4 vCPUs (AMD EPYC, Intel Xeon).", "r²SCAN relaxation, 128 runs (164 atoms): 99 to 746 s each on 16 vCPUs (AMD EPYC, Intel Xeon).", "HSE06 single point, 4 runs (164 atoms): 382 to 985 s each on 16 vCPUs (AMD EPYC, Intel Xeon)."]}